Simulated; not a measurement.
{"formula": "GaMoO4F", "space_group": "P4/nmm", "property": "Bader charges", "method": {"name": "r²SCAN, with Bader's analysis of the density", "program": "our DFT code", "known_error": "In our tests on over 100 crystals, our DFT code's and VASP's mean charges of an element differed by 0.01 e in the median, and by about 0.3 e at most, in perchlorates, where our DFT code's match a calculation with all the electrons."}, "notes": ["A Bader charge is not an oxidation state: in a salt it's usually smaller, and in an alloy it also counts how the atoms share the space.", "Our own script averages the atoms' charges, and gives any maximum of the density on a bond between two like atoms of a non-metal or metalloid to those atoms.", "The remaining notes are on the crystal's structure and ground state.", "In a wide-gap oxide of Ti, V, Nb, Ta, Mo or W, the gap in r²SCAN is typically 0 to 15% below the measured edge of absorption, by our tests."], "structure": {"origin_choice": 2, "cell": {"a": 6.774, "c": 3.977}, "sites": [["Ga", "2c", 0.25, 0.25, 0.2578], ["Mo", "2a", 0.75, 0.25, 0], ["O", "8i", 0.25, 0.5345, 0.2478], ["F", "2c", 0.25, 0.25, 0.7467]], "relaxed_in": "r²SCAN", "starting_structure": "a calculated one from the Open Quantum Materials Database"}, "values": {"mean_charges_e": {"Ga": 2.16, "Mo": 2.81, "O": -1.04, "F": -0.79}, "mean_basin_volumes_Å3": {"Ga": 6.8, "Mo": 10.6, "O": 14.8, "F": 14.7}}, "ground_state": {"method": "r²SCAN", "program": "our DFT code", "energy_above_hull_meV_per_atom": 19, "magnetic_order": "none"}, "run_times": {"this_property": ["Our DFT code, r²SCAN single point with Bader charges (14 atoms, 192 k-points): 15 s on 4 vCPUs (AMD EPYC)."]}}